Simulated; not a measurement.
{"formula": "SrMg2BiSb", "space_group": "P3m1", "property": "Seebeck coefficient against doping and temperature", "of": {"carriers": "holes"}, "method": {"name": "Boltzmann equation at a constant relaxation time, on r²SCAN's bands with spin–orbit coupling and without rVV10", "program": "The DFT code and BoltzTraP2 26.3.1", "known_error": "In our tests on 18 doped crystals with gaps under 1 eV in r²SCAN, it missed 76 measured coefficients by 24 μV/K in the median, and nine in ten by under 100."}, "notes": ["BoltzTraP2 interpolated the bands from 489 k-points that symmetry leaves distinct, and misses further points near the edges by about 1 meV.", "Each mass is that of one parabolic band with as many holes and the same conductivity or Seebeck coefficient. Those are of the holes alone, and count the undoped crystal's own among them.", "The values without an axis are for grains of all orientations side by side.", "While one sign of carrier conducts, the coefficient depends on how the relaxation time changes with energy, and not on its length. The second set of values has scattering in proportion to the density of states, which in doped crystals missed measurements by more, nearly always falling short, and sometimes had the wrong sign.", "Doping only moves the Fermi level in the static crystal's bands, which is crude at 10²¹ per cm³. Phonon drag and polarons are left out, and whether the crystal can be so doped or so heated isn't calculated.", "The remaining notes are on the crystal's structure and ground state.", "Without spin–orbit coupling, the gap in r²SCAN+rVV10 of a compound of Pb, Bi or Po can be far wider than the real one, as it is in PbTe and Bi₂Te₃.", "With spin–orbit coupling a gap in r²SCAN+rVV10 is usually too narrow, so it needn't be nearer the real one than the gap without."], "caution": "Some of these results are doubtful; see the notes after them.", "values": {"net_doping_per_cm3": [1e+18, 1e+19, 1e+20, 1e+21], "seebeck_coefficient_microvolt_per_K": {"300 K": [347, 180, 76, null], "600 K": [481, 293, 136, null], "900 K": [269, 354, 183, null]}, "seebeck_coefficient_with_scattering_by_density_of_states_microvolt_per_K": {"300 K": [254, 92, 38, null], "600 K": [378, 194, 72, null], "900 K": [370, 262, 107, null]}, "seebeck_coefficient_by_axis_microvolt_per_K": {"a": {"300 K": [337, 170, 73, null], "600 K": [471, 284, 133, null], "900 K": [214, 347, 181, null]}, "c": {"300 K": [399, 223, 83, null], "600 K": [516, 321, 144, null], "900 K": [464, 374, 188, null]}}, "conductivity_over_relaxation_time_1e18_per_ohm_m_s": {"300 K": [0.091, 0.81, 6.6, null], "600 K": [0.073, 0.71, 6.3, null], "900 K": [0.1, 0.65, 5.9, null]}, "conductivity_over_relaxation_time_by_axis_1e18_per_ohm_m_s": {"a": {"300 K": [0.11, 0.98, 7.1, null], "600 K": [0.084, 0.81, 6.8, null], "900 K": [0.12, 0.71, 6.4, null]}, "c": {"300 K": [0.045, 0.47, 5.6, null], "600 K": [0.051, 0.52, 5.4, null], "900 K": [0.069, 0.51, 5.0, null]}}, "undoped_seebeck_coefficient_microvolt_per_K": {"600 K": -104, "900 K": -106}, "undoped_seebeck_coefficient_with_scattering_by_density_of_states_microvolt_per_K": {"600 K": 441, "900 K": 254}, "undoped_seebeck_coefficient_by_axis_microvolt_per_K": {"a": {"600 K": -189, "900 K": -181}, "c": {"600 K": 390, "900 K": 291}}, "undoped_conductivity_over_relaxation_time_1e18_per_ohm_m_s": {"600 K": 0.0036, "900 K": 0.084}, "undoped_conductivity_over_relaxation_time_by_axis_1e18_per_ohm_m_s": {"a": {"600 K": 0.0046, "900 K": 0.11}, "c": {"600 K": 0.0016, "900 K": 0.04}}, "undoped_carriers_of_each_sign_per_cm3": {"600 K": 2.3e+16, "900 K": 5.9e+17}, "fermi_level_below_the_valence_band_top_eV": {"300 K": [-0.03, 0.04, 0.17, null], "600 K": [-0.14, -0.02, 0.15, null], "900 K": [-0.26, -0.1, 0.11, null]}, "conductivity_mass_in_electron_masses": {"300 K": [0.31, 0.35, 0.43, null], "600 K": [0.39, 0.4, 0.45, null], "900 K": [0.43, 0.44, 0.47, null]}, "seebeck_mass_in_electron_masses": {"300 K": [0.32, 0.37, 0.57, null], "600 K": [0.46, 0.48, 0.57, null], "900 K": [0.54, 0.54, 0.59, null]}, "highest_power_factor_over_relaxation_time_1e10_W_per_m_K2_s": {"300 K": 3.9, "600 K": 12, "900 K": 21}, "doping_at_that_power_factor_per_cm3": {"300 K": 7e+19, "600 K": 1e+20, "900 K": 2e+20}, "seebeck_coefficient_at_that_power_factor_microvolt_per_K": {"300 K": 90, "600 K": 121, "900 K": 132}, "with_a_coefficient_of_at_least_100_microvolt_per_K": {"highest_power_factor_over_relaxation_time_1e10_W_per_m_K2_s": {"300 K": 3.9}, "doping_at_that_power_factor_per_cm3": {"300 K": 5e+19}, "seebeck_coefficient_at_that_power_factor_microvolt_per_K": {"300 K": 102}}, "gap_of_these_bands_eV": 0.77}, "structure": {"cell": {"a": 4.753, "c": 7.875}, "sites": [["Sr", "1a", 0, 0, 0], ["Mg", "1b", "1/3", "2/3", 0.3668], ["Mg", "1c", "2/3", "1/3", 0.6203], ["Bi", "1b", "1/3", "2/3", 0.743], ["Sb", "1c", "2/3", "1/3", 0.2532]], "relaxed_in": "r²SCAN+rVV10", "starting_structure": "a calculated one from the Open Quantum Materials Database"}, "ground_state": {"method": "r²SCAN+rVV10", "program": "dft", "energy_above_hull_meV_per_atom": 2, "magnetic_order": "none"}, "notes_on_the_results": {"notes": ["The undoped crystal's own electrons and holes change the coefficient by 10 μV/K or more up to 10¹⁸ per cm³ at 900 K, and the second set's often at heavier doping and lower temperature too. Those values hang on the gap, and on giving electrons and holes the same relaxation time. r²SCAN usually makes a gap too narrow. HSE06 gives these bands a gap of 0.86 eV.", "The bands have a gap of 0.77 eV, against a gap of 1.25 eV without spin–orbit coupling.", "Within 0.3 eV of their top, the valence bands have maxima at Γ (one valley) and at Γ (one valley, 0.09 eV lower).", "The undoped values hang on the gap, and the coefficient above all on the assumption that electrons and holes have the same relaxation time. At 600 and 900 K the two sets disagree even in its sign, so the bands alone don't settle it. At 600 K they hold only for a perfect crystal, since a real one's defects can outnumber so few carriers. At 300 K the gap is too wide for the sums to give them.", "A null Seebeck coefficient at one doping is where the Fermi level would lie over 0.5 eV beyond the gap, which wasn't calculated.", "The highest power factor is sought among the dopings of 10¹⁷ to 10²¹ per cm³ that give the coefficient the carriers' own sign, and leave the Fermi level within 0.5 eV of the gap. At 300 K its coefficient is under 100 μV/K in size, so the carriers' own conduction of heat would leave a poor thermoelectric."]}, "run_times": {"this_property": ["r²SCAN single point, 2 runs (5 atoms): 7 s (75 k-points) and 11 s (288 k-points) on 4 vCPUs (AMD EPYC).", "r²SCAN single point with band energies, 2 runs (5 atoms, 75 k-points): 10 s (bands at 25 k-points) and 15 s (bands at 68 k-points) on 4 vCPUs (AMD EPYC).", "r²SCAN+SOC single point with band energies, 4 runs (5 atoms, 75 k-points): from 11 s (bands at 38 k-points) to 21 s (bands at 153 k-points) on 16 vCPUs (AMD EPYC), summing to 61 s.", "BoltzTraP2, band interpolation and Boltzmann transport (5 atoms, 8 bands, 489 irreducible k-points): 25 s on 4 vCPUs (AMD EPYC).", "BoltzTraP2, band interpolation and search for valleys (5 atoms, 8 bands, 489 irreducible k-points): 25 s on 4 vCPUs (AMD EPYC).", "Together these used 22 vCPU-minutes."]}}